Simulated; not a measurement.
{"formula": "Bi2MgRhO6", "space_group": "P2_1/c", "property": "dielectric response", "method": {"name": "PBEsol+U (U = 3.5 eV on Rh) perturbation theory, at 0 K", "program": "dft", "known_error": "In our tests of PBEsol on magnetic insulators, nearly all with a U, the electronic permittivity was typically 17% above the measured one (17 crystals, whose mean errors ran from 5 to 40%), and the static one typically 15% off, mostly too high, and at worst by about 43% (19, many measured at room temperature), but no tested crystal had a moment on a 4d or 5d metal."}, "notes": ["HSE06, or a U, can also open a gap in a crystal that is really a metal, and an insulator's response then doesn't apply to it.", "The remaining notes are on the crystal's structure and ground state.", "Without a U, r²SCAN can turn an insulating oxide or halide with moments into a metal.", "The magnetic orders were compared without spin–orbit coupling, which is strong on Rh, and can change which is lowest.", "r²SCAN can give a metal moments that are too large, or that the real one lacks, and can choose the wrong order."], "caution": "Some of these results are doubtful; see the notes after them.", "structure": {"cell": {"a": 5.443, "b": 5.738, "c": 9.454, "beta": 124.16}, "sites": [["Bi", "4e", 0.2392, 0.0623, 0.7329], ["Mg", "2a", 0, 0, 0], ["Rh", "2d", 0.5, 0, 0.5], ["O", "4e", 0.1548, 0.0378, 0.2555], ["O", "4e", 0.2117, 0.6815, 0.0295], ["O", "4e", 0.3609, 0.2177, 0.059]], "relaxed_in": "r²SCAN", "starting_structure": "a calculated one from the Alexandria database"}, "values": {"static_permittivity": null, "electronic_permittivity": null, "ionic_permittivity": null, "refractive_index": null, "principal_refractive_indices": null, "birefringence": null, "reflectance_below_the_gap": null, "electronic_polarisability_Å3_per_formula_unit": null, "static_permittivity_tensor": null, "electronic_permittivity_tensor": null, "born_charges_e": null, "infrared_active_frequencies_cm-1": null, "permittivity_that_each_adds": null, "other_optical_frequencies_cm-1": null, "highest_polar_longitudinal_frequency_cm-1": null}, "ground_state": {"method": "r²SCAN", "program": "dft", "energy_above_hull_meV_per_atom": 40, "magnetic_order": "ferromagnetic"}, "notes_on_the_results": {"notes": ["No permittivity is given. In r²SCAN the gap is under 0.3 eV, so the crystal was relaxed again in PBEsol+U, with a U of 3.5 eV on Rh. These results are for that crystal, and the structure that is given is the one from which it began. The new cell is 2.3% smaller. In PBEsol+U the crystal has no gap, so it screens a steady field completely.", "The crystal has no gap in r²SCAN, and a separate run found one of 0.58 eV in HSE06. Spin–orbit coupling, which is left out, may narrow or close this gap. In our tests on 266 insulators with bismuth, it took 0.45 eV off the gap in the median, and up to 1.7."]}, "run_times": {"this_property": ["PBEsol+U single point (20 atoms, 36 k-points, spin-polarised): 23 s on 4 vCPUs (Intel Xeon).", "PBEsol+U single point (20 atoms, 378 k-points): 22 s on 16 vCPUs (Intel Xeon).", "PBEsol+U relaxation, 2 runs (20 atoms, 160 k-points, spin-polarised, 14 steps): 58 to 87 s each on 16 vCPUs (Intel Xeon).", "PBEsol+U single point with band energies (20 atoms, 378 k-points, bands at 272 k-points): 33 s on 16 vCPUs (Intel Xeon).", "Together these used 55 vCPU-minutes."]}}